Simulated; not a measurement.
{"formula": "PbNp2O8", "space_group": "C2/m", "property": "refractive index and optical absorption", "method": {"name": "r²SCAN by independent particles, moved to HSE06's gap, without excitons, local fields, phonons or spin–orbit coupling", "program": "dft", "known_error": "In our tests on 54 crystals with direct gaps over 1.2 eV, it missed the refractive index measured below the gap by 3% on average, while Abbe numbers were about a quarter too high, and absorption near the edge was often only half the measured."}, "notes": ["The onsets share the error of HSE06's gap. In our three tests on gaps that end in an empty f level, HSE06 without spin–orbit coupling lay 0 to 1.1 eV above the measured optical gap.", "Coordinates of k are in the reciprocal axes of the conventional cell.", "The remaining notes are on the crystal's structure and ground state.", "The ground state's two gaps alone don't show whether spin–orbit coupling has inverted the bands.", "Where empty 5f levels set the gap, that in r²SCAN can be far narrower than a hybrid functional's, and we haven't tested it against measurement.", "With spin–orbit coupling a gap in r²SCAN is usually too narrow, unless the bands are inverted, so it needn't be nearer the real one than the gap without."], "caution": "Some of these results are doubtful; see the notes after them.", "structure": {"cell": {"a": 9.296, "b": 6.791, "c": 5.735, "beta": 102.6}, "sites": [["Pb", "2a", 0, 0, 0], ["Np", "4i", 0.2972, 0, 0.5407], ["O", "4i", 0.2077, 0, 0.7899], ["O", "4i", 0.3948, 0, 0.3007], ["O", "8j", 0.1375, 0.2034, 0.3429]], "relaxed_in": "r²SCAN", "starting_structure": "a calculated one from the Alexandria database"}, "values": {"refractive_index_at_long_wavelengths": 2.43, "electronic_permittivity": 5.9, "refractive_index_at_589_nm": 2.73, "refractive_index_at_589_nm_by_polarisation": {"at 23° from a": 2.39, "at 35° from c": 2.55, "along b": 3.2}, "birefringence_at_long_wavelengths": 0.451, "birefringence_at_589_nm": 0.811, "abbe_number": null, "onset_of_direct_absorption_at_1_per_μm_eV": 2.35, "onset_above_band_gap_eV": 0.24, "onset_of_direct_absorption_at_10_per_μm_eV": 2.79, "direct_absorption_at_589_nm_per_μm": 0, "efficiency_of_an_ideal_solar_cell_0.5_μm_thick_by_direct_absorption_percent": 14.1}, "ground_state": {"method": "r²SCAN", "program": "dft", "energy_above_hull_meV_per_atom": 125, "magnetic_order": "none"}, "notes_on_the_results": {"notes": ["Every transition is moved up by 1.24 eV, which makes the least direct gap 2.20 eV, as in HSE06. The band gap in HSE06 is 2.11 eV, and without phonons nothing is absorbed between the two.", "The transition across r²SCAN's least direct gap, at the zone-boundary point k = (1, 0, 0), is forbidden or nearly so: its Kane energy 2|p|²/m is under 0.01 eV. No transition at that point up to 3.0 eV higher has a mean Kane energy of 1 eV.", "Some polarisation reaches 1 per μm at 2.32 eV, and at 2.64 eV all of them do, a spread of 0.33 eV. The first polarisation lies along b and the last at 14° from c, 90° apart.", "Up to 9 eV, the mean ε₂, smoothed by 0.1 eV, has peaks of 8.1 at 3.3 eV and 4.5 at 6.8 eV.", "The mean index rises by 0.3270 from 656 to 486 nm, for an Abbe number of 5.3, which doesn't count, since the crystal absorbs at or near those wavelengths.", "Sunlight (AM1.5G) offers 12.3 mA/cm² above the band gap of 2.11 eV, of which a film 500 nm thick on a mirror, with no reflection at its front, absorbs 8.5 by direct transitions. With only the radiative loss of a perfect absorber with that gap, a film's efficiency would be 14.1%. That is as uncertain as the absorption near the edge.", "The shift exceeds the gap that it corrects, so the strength of the absorption near the edge is uncertain. With an empty 5f shell, the real absorption can begin far under HSE06's gap. UO₃'s begins about 1 eV under it (Wei et al., Chem. Sci. 16, 6744, 2025), and uranyl salts absorb from 2.5 eV (Skrodzki et al., Sci. Rep. 8, 11629, 2018), though our HSE06 gives UO₂F₂ a gap of 5.0 eV. If p, d or f levels of Pb and Np form a band edge, spin–orbit coupling mixes them, which can brighten a weak or forbidden transition, though not one that parity forbids, and can shrink the spread between polarisations. r²SCAN misplaces the f levels of Np, so the transitions from or to them are unreliable.", "Spin–orbit coupling, which is left out, narrows the least direct gap by 0.35 eV, and may move the onsets by as much. The absorption at 589 nm could then be much stronger. A solar cell's efficiency could be far from this one."]}, "run_times": {"this_property": ["HSE06 single point with band energies (11 atoms, 80 k-points, bands at 3 k-points): 2.0 min on 16 vCPUs (Intel Xeon).", "r²SCAN single point with independent-particle optics, 2 runs (11 atoms, 180 k-points): 47 s (1 k-point for the optics, 40 empty bands) and 20 min (61 empty bands, k·p interpolation between the k-points) on 4 vCPUs (Intel Xeon).", "Together these used 1.9 vCPU-hours."]}}